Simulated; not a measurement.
{"formula": "Ni2TiAl", "space_group": "Fm-3m", "property": "relaxed structure and ground state", "method": {"name": "MS2", "program": "VASP 6.6.1", "in_general": "The crystal is relaxed with density functional theory in VASP, a plane-wave PAW code, using MS2, a meta-GGA functional, with spin. DFT starts from a learned potential's guess (PET-MAD or PET-OMat) where that lies near the starting structure, and from the starting structure too where the guess goes far. A few collinear magnetic orders are tried wherever a moment survives, and the relaxation keeps the starting symmetry unless such an order lowers it. All this is at 0 K, for perfectly ordered crystals, without zero-point energy, spin–orbit coupling, a Hubbard U or long-range dispersion forces. VASP gives the energies, forces and stresses, and our own optimiser moves the atoms and the cell, with the stress corrected for the finite cutoff. In our tests, runs on one structure settled in states up to 0.17 eV per atom apart, and volumes were up to 8% too small.", "caveats": ["In our tests on magnetic metals, MS2's runs in VASP on one structure settled in states up to 0.17 eV per atom apart."]}, "structure": {"cell": {"a": 5.841}, "sites": [["Ni", "8c", 0.25, 0.25, 0.25], ["Ti", "4a", 0, 0, 0], ["Al", "4b", 0.5, 0.5, 0.5]], "relaxed_in": "MS2", "starting_structure": "a calculated one from the Materials Project", "before_relaxation": {"space_group": "Fm-3m", "cell": {"a": 5.845}, "sites": [["Ni", "8c", 0.25, 0.25, 0.25], ["Ti", "4a", 0, 0, 0], ["Al", "4b", 0.5, 0.5, 0.5]]}}, "values": {"volume_Å3_per_atom": 12.46, "density_g_per_cm3": 6.41, "formation_energy_eV_per_atom": -0.6, "band_gap_eV": 0.0, "magnetic_order": "antiferromagnetic", "net_spin_moment_μB_per_formula_unit": 0.0, "largest_atomic_spin_moment_μB": 0.34}, "notes_on_the_results": {"notes": ["Relaxed Ni₂TiAl: space group Fm-3m, 4 atoms in the primitive cell, 12.46 Å³ per atom, 6.41 g/cm³", "Neighbours: Ni has 4 Ti at 2.53 Å, 4 Al at 2.53 Å and 6 Ni at 2.92 Å. Ti has 8 Ni at 2.53 Å and 6 Al at 2.92 Å. Al has 8 Ni at 2.53 Å and 6 Ti at 2.92 Å.", "Formation energy: −0.600 eV per atom, from ferromagnetic fcc Ni (space group Fm-3m), hcp Ti (space group P6_3/mmc) and fcc Al (space group Fm-3m).", "Magnetism: undecided, since the lowest states are too close to rank with confidence. The results here are for one of them, which is antiferromagnetic, with no net moment. Spins are opposed in half of the Ni–Ni pairs at 2.92 Å and in half at 4.13 Å. The spins form (111) layers 1.7 Å apart, two up and two down. The moments within atomic spheres, whose radii are about 0.4 of each atom's shortest bond and so grow with it, are Ni ±0.34, Ti ±0.10 μB. DFT often gives a metal weak moments that the real one lacks, so these may not be real.", "This is the lowest state found from eight collinear starts. On the structure relaxed from parallel spins, rougher runs with fewer k-points give the states these energies in meV per Ni, by the share of Ni–Ni pairs that are opposed: parallel (0.2 μB on Ti), 0; this order (half at 2.92 Å), +0.6; no moments, +0.8. With each relaxed and with the full k-points, this state lies 1.5 meV per Ni below the state without moments.", "This order strains the crystal by up to 0.4% and shifts atoms by up to 0.03 Å, which is averaged out in the structure above.", "Band gap (MS2): none, so it is a metal. The density of states at the Fermi level, averaged over about 0.1 eV, is 0.53 per eV per atom."]}, "run_times": {"this_calculation": ["VASP, MS2 single point, 12 runs (light settings): from 81 s (4 atoms, 8×8×8 k-mesh) to 22 min (8 atoms, 256 k-points, spin-polarised) on 4 vCPUs, summing to 2.0 h.", "VASP, MS2 single point (8 atoms, 1,372 k-points, spin-polarised): 26 min on 16 vCPUs (AMD EPYC).", "The learned potential PET-OMat, finite-difference Hessian to precondition DFT's relaxation, 6 runs: from 9 s to 12 s (both of those: 4 atoms) on 4 vCPUs (AMD EPYC), summing to 65 s.", "VASP, MS2 relaxation, 8 runs: from 3.9 min (4 atoms, 7×7×7 k-mesh, spin-polarised, 3 steps) to 58 min (4 atoms, 14×14×14 k-mesh, spin-polarised, 5 steps) on 16 vCPUs, summing to 2.5 h.", "VASP, MS2 single point with band energies (8 atoms, 1,372 k-points, bands at 150 k-points, spin-polarised): 20 min on 16 vCPUs (AMD EPYC).", "Together these used 61 vCPU-hours."]}}